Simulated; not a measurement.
{"formula": "TiSi2", "space_group": "Fddd", "property": "lattice thermal conductivity", "of": {"temperature_K": 600}, "method": {"name": "the phonons' Boltzmann equation with three-phonon, four-phonon and isotope scattering but none by electrons, and wave-like tunnelling between branches, on forces from r²SCAN", "program": "The DFT code, phono3py 4.13 and FourPhonon 1.3, with our own scripts for the force constants", "known_error": "In our test on six metals, against the lattice's part in published calculations that have the electrons' scattering, three came within 15% and three were about 2 to 4 times too high, and four carbides and nitrides that we checked for their high values were 4 to 9 times too high."}, "notes": ["The conductivity is a mean over directions, for the perfect lattice as it is at 0 K, whether or not that survives to this temperature.", "The force constants were fitted to the forces in 156 randomly displaced supercells, without the long-range forces of Born charges, which need a gap.", "In r²SCAN the crystal has no gap, or one of under 0.1 eV. Heat that electrons carry, which is most of a good metal's, is left out, and so is their scattering of phonons. In our test, InAs, InSb and black phosphorus, whose calculated gaps are under 0.1 eV, came within 13% of their measured conductivities. Cu, TiC and θ-TaN came within 15% of the lattice's part in published calculations that have that scattering, but W was 4 times as high. Al was about 2 to 3.5 times as high as published even without it.", "The strongest bonds set the cubic forces' share, which says little of a loosely held atom.", "The carriers' medians are weighted by the heat that each mode carries, and that of the free path needn't be the product of the other two. These medians follow whichever modes still carry the heat, so more scattering can raise them.", "Branches are counted from the lowest at each wavevector.", "The phonons' mesh has 2,156 wavevectors, and a listed mode's share of the heat is that of all its equivalent wavevectors together. The modes nearest Γ also stand for the longer waves that the mesh misses, so their shares, and those of the lowest frequencies, depend on the mesh. The four-phonon rates are sampled at random, so the lifetime and share of a mode that is scattered mostly that way can be far off.", "Tunnelling between branches is in the conductivity, and is left out of the shares of the heat and of the medians. Tunnelling isn't calculated again for any figure in grains, with one isotope or without four-phonon scattering.", "The grains' walls are taken to scatter every phonon.", "The heat capacity and the diffusivity too are the vibrations' alone.", "The supercells' electrons are smeared by 0.2 eV, which weakens any anomaly that comes from the Fermi surface.", "Wavevectors q are in the reciprocal axes of the conventional cell.", "The remaining notes are on the crystal's structure and ground state.", "A real form can lie above another if it is made at high pressure or temperature. DFT can also misrank two forms, as r²SCAN puts rutile above anatase, and hcp Co above bcc."], "values": {"conductivity_W_per_m_K": 14, "conductivity_by_axis_W_per_m_K": {"a": 13, "b": 11, "c": 18}, "isotopically_pure_conductivity_W_per_m_K": 14, "conductivity_in_100_nm_grains_W_per_m_K": 10, "lattice_thermal_diffusivity_mm2_per_s": 4.8, "isochoric_heat_capacity_MJ_per_m3_K": 2.85, "heat_carriers": {"median_free_path_nm": 16, "median_speed_km_per_s": 4.0, "median_lifetime_ps": 4.0, "percent_of_heat_capacity_that_carries_half_the_heat": 3.3}, "frequency_below_which_heat_is_carried_cm-1": {"50%": 155, "90%": 292}, "percent_of_heat_by_frequency_cm-1": {"0 to 50": 10, "50 to 100": 19, "100 to 150": 19, "150 to 200": 18, "200 to 250": 12, "250 to 300": 13, "300 to 350": 5, "over 350": 4}, "percent_of_heat_by_branch": {"1": 25, "2": 18, "3": 23, "4": 4, "5": 3, "6": 3, "7 to 18": 25}, "modes_that_carry_the_most_heat": [{"branch": 1, "at": "q = (0, 0, 1/7)", "equivalent_wavevectors": 2, "frequency_cm-1": 24, "speed_km_per_s": 4.3, "lifetime_ps": 200, "percent_of_heat": 2.2}, {"branch": 3, "at": "q = (0, 1/7, 1/7)", "equivalent_wavevectors": 4, "frequency_cm-1": 66, "speed_km_per_s": 8.4, "lifetime_ps": 24, "percent_of_heat": 1.8}, {"branch": 1, "at": "q = (0, 1/7, 0)", "equivalent_wavevectors": 2, "frequency_cm-1": 24, "speed_km_per_s": 4.2, "lifetime_ps": 160, "percent_of_heat": 1.7}, {"branch": 3, "at": "q = (0, 0, 1/7)", "equivalent_wavevectors": 2, "frequency_cm-1": 57, "speed_km_per_s": 10, "lifetime_ps": 24, "percent_of_heat": 1.5}, {"branch": 3, "at": "q = (1/11, 1/7, 1/7)", "equivalent_wavevectors": 8, "frequency_cm-1": 85, "speed_km_per_s": 8.0, "lifetime_ps": 10, "percent_of_heat": 1.3}, {"branch": 3, "at": "q = (1/11, 0, 1/7)", "equivalent_wavevectors": 4, "frequency_cm-1": 76, "speed_km_per_s": 8.7, "lifetime_ps": 12, "percent_of_heat": 1.0}, {"branch": 2, "at": "q = (0, 0, 1/7)", "equivalent_wavevectors": 2, "frequency_cm-1": 29, "speed_km_per_s": 5.2, "lifetime_ps": 64, "percent_of_heat": 1.0}, {"branch": 3, "at": "q = (1/11, 0, 0)", "equivalent_wavevectors": 2, "frequency_cm-1": 57, "speed_km_per_s": 8.8, "lifetime_ps": 19, "percent_of_heat": 1.0}], "heat_capacity_weighted_anharmonic_linewidth_percent_of_frequency": 0.84, "cubic_forces_at_classical_thermal_displacements_percent_of_harmonic": 20, "four_phonon_percent_of_heat_carrying_phonons_scattering": 24, "tunnelling_percent_of_conductivity": 2}, "structure": {"origin_choice": 2, "cell": {"a": 4.779, "b": 8.24, "c": 8.514}, "sites": [["Ti", "8a", 0.125, 0.125, 0.125], ["Si", "16f", 0.125, 0.4624, 0.125]], "relaxed_in": "r²SCAN", "starting_structure": "a measured one from the Crystallography Open Database"}, "ground_state": {"method": "r²SCAN", "program": "dft", "energy_above_hull_meV_per_atom": 23, "magnetic_order": "none"}, "notes_on_the_results": {"notes": ["The conductivity would be 55% higher without four-phonon scattering, and 1% lower in the relaxation-time approximation. The rise without four-phonon scattering is more than those collisions' share suggests, partly since it rests on modes with little other scattering, which are sampled coarsely.", "Our own correction for the longest sound waves, which phono3py's mesh samples poorly, gives 7% of the conductivity.", "A separate calculation of its harmonic spectrum, by frozen waves, found no imaginary mode at its own wavevectors.", "The remaining notes are on the crystal's structure and ground state.", "The crystal lies 23 meV per atom above another structure of this formula, one from the Materials Project in space group Cmcm."]}, "run_times": {"this_property": ["Drawing of randomly displaced supercells: 1 s on 4 vCPUs (AMD EPYC).", "r²SCAN single point, 154 runs: from 5 s (18 atoms, 75 k-points) to 41 s (30 atoms, 112 k-points) on 16 vCPUs, summing to 36 min.", "r²SCAN single point, 6 runs (18 atoms, 50 k-points): 12 to 13 s each on 4 vCPUs (AMD EPYC), summing to 76 s.", "phono3py and FourPhonon, phonon Boltzmann transport with three-phonon scattering and randomly sampled four-phonon processes, after a fit of force constants to given forces (6 atoms, 2,156 three-phonon q-points): 4.9 min on 16 vCPUs (AMD EPYC).", "Together these used 11 vCPU-hours."]}}